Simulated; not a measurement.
{"formula": "Ba6As2NSe", "space_group": "P2_1/c", "property": "band gap", "method": {"name": "HSE06, without phonons or spin–orbit coupling", "program": "dft", "known_error": "In our tests HSE06 left no gap in two magnets that are measured to have one of about 1 eV or more."}, "notes": ["The calculation keeps the crystal's symmetry, so it could miss a gap that needs orbitals or charges to order, or atoms to pair."], "caution": "The crystal's structure or ground state is in some doubt; see the notes after the results.", "values": {"band_gap_eV": 0.0}, "structure": {"cell": {"a": 7.481, "b": 8.516, "c": 13.305, "beta": 124.09}, "sites": [["Ba", "4e", 0.0937, 0.2082, 0.4349], ["Ba", "4e", 0.2341, 0.6696, 0.4358], ["Ba", "4e", 0.36, 0.0471, 0.229], ["As", "4e", 0.2026, 0.0973, 0.748], ["N", "2a", 0, 0, 0], ["Se", "2d", 0.5, 0, 0.5]], "relaxed_in": "r²SCAN+rVV10", "starting_structure": "a calculated one from the Alexandria database"}, "ground_state": {"method": "r²SCAN+rVV10", "program": "dft", "energy_above_hull_meV_per_atom": 73, "band_gap_eV": 0.0, "magnetic_order": "ferromagnetic"}, "notes_on_the_results": {"notes": ["The valence and conduction bands overlap, by at least 0.34 eV.", "It isn't counted as a half-metal in HSE06: the minority spin has a gap of 1.60 eV, but the Fermi level lies at or beyond its upper edge.", "The remaining notes are on the crystal's structure and ground state.", "DFT often gives a metal weak moments that the real one lacks, so this one's may not be real."]}, "run_times": {"this_property": ["HSE06 single point with band energies (20 atoms, 18 k-points, bands at 13 k-points, spin-polarised): 4.0 min on 32 vCPUs (Intel Xeon)."]}}